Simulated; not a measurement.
{"formula": "Ni2CuSn", "space_group": "Fm-3m", "property": "phonon-limited electrical resistivity", "method": {"name": "An attempt at harmonic phonons and their coupling to the electrons by linear response in PBEsol, with spin–orbit coupling", "program": "dft", "known_error": "In our tests on 16 heavy metals it gave 0.6 to 1.3 times the measured resistivities, and typically 0.85 times."}, "notes": ["The second relaxation has no spin–orbit coupling.", "It's in PBEsol since we don't run r²SCAN's linear response with spin–orbit coupling.", "The remaining notes are on the crystal's structure and ground state.", "A real form can lie above another if it is made at high pressure or temperature. DFT can also misrank two forms, as r²SCAN puts rutile above anatase, and hcp Co above bcc."], "values": {"resistivity_300K_microohm_cm": null}, "structure": {"cell": {"a": 5.916}, "sites": [["Ni", "8c", 0.25, 0.25, 0.25], ["Cu", "4a", 0, 0, 0], ["Sn", "4b", 0.5, 0.5, 0.5]], "relaxed_in": "r²SCAN", "starting_structure": "a measured one from the Crystallography Open Database"}, "ground_state": {"method": "r²SCAN", "program": "dft", "energy_above_hull_meV_per_atom": 39, "magnetic_order": "none"}, "notes_on_the_results": {"notes": ["No value is given. In PBEsol it has an imaginary harmonic phonon, of 3.2i meV at q = (0.5, 0.5, 0) in the reciprocal axes of the cell that is given. The crystal may distort, or be held by its atoms' own motion, or the functional may be wrong. A mode this small can also come from too few k-points. In that phonon, Ni has 60% of the atoms' mean square displacement, Sn 23% and Cu 17%. Of the mean square motion between Ni and its nearest neighbours (Cu and Sn), 1% is along the bonds and the rest across them. There were 2 runs, in which the phonons' mesh, the k-points and the Fermi surface's mesh stood for supercells of the following widths. At 13, 38 and 100 Å, some phonons came out imaginary between the calculated wavevectors. At 17, 33 and 117 Å, a calculated phonon was imaginary, at 3.2i meV. For the linear response, the crystal was first relaxed again in PBEsol, where its volume is 1.1% smaller.", "The remaining notes are on the crystal's structure and ground state.", "Another structure of this formula, one from Alexandria in space group Pmmn, lies 7 meV per atom below the crystal."]}, "run_times": {"this_property": ["PBEsol single point (4 atoms, 6×6×6 k-mesh): 4 s on 4 vCPUs (AMD EPYC).", "PBEsol relaxation, 2 runs (4 atoms): 6 s (9×9×9 k-mesh, 4 steps) and 14 s (16×16×16 k-mesh, 5 steps) on 4 vCPUs (AMD EPYC).", "PBEsol+SOC DFPT electron–phonon coupling with its ground state, Boltzmann resistivity and Eliashberg equations, completed despite an imaginary phonon (4 atoms, 9×9×9 k-mesh, 3×3×3 q-mesh, 24×24×24 fine k- and q-mesh): 17 min on 60 vCPUs (Intel Xeon).", "PBEsol+SOC DFPT electron–phonon coupling with its ground state, Boltzmann resistivity and Eliashberg equations, stopped early after an imaginary phonon (4 atoms, 8×8×8 k-mesh, 4×4×4 q-mesh): 94 s on 60 vCPUs (Intel Xeon).", "Together these used 19 vCPU-hours."]}}